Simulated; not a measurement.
{"formula": "Ba8Sr3", "space_group": "C2/m", "property": "Bader charges", "method": {"name": "r²SCAN, with Bader's analysis of the density", "program": "our DFT code", "known_error": "In our tests on over 100 crystals, our DFT code's and VASP's mean charges of an element differed by 0.01 e in the median, and by about 0.3 e at most, in perchlorates, where our DFT code's match a calculation with all the electrons."}, "notes": ["Sites are numbered by element in the order of the structure's list, and are given only where an element's atoms differ by 0.05 e or more.", "A Bader charge is not an oxidation state: in a salt it's usually smaller, and in an alloy it also counts how the atoms share the space.", "Our own script averages the atoms' charges, and gives any maximum of the density on a bond between two like atoms of a non-metal or metalloid to those atoms."], "caution": "Some of these results are doubtful; see the notes after them.", "values": {"mean_charges_e": null}, "structure": {"cell": {"a": 15.415, "b": 6.938, "c": 13.294, "beta": 93.44}, "sites": [["Ba", "4i", 0.0894, 0, 0.6421], ["Ba", "4i", 0.1832, 0, 0.2688], ["Ba", "4i", 0.2739, 0, 0.9121], ["Ba", "4i", 0.3646, 0, 0.5466], ["Sr", "2a", 0, 0, 0], ["Sr", "4i", 0.4565, 0, 0.1766]], "relaxed_in": "r²SCAN", "starting_structure": "a calculated one from the Alexandria database"}, "ground_state": {"method": "r²SCAN", "program": "our DFT code", "energy_above_hull_meV_per_atom": 0, "magnetic_order": "none", "kind_of_order_is_decided_in_this_method": false}, "notes_on_the_results": {"notes": ["A run for this analysis departs from the ground state's: the energy differs by over 25 meV per atom and a moment differs by 0.33 μB. So one of the two isn't converged, or they are in different states. For that reason its figures, which follow, don't count as the crystal's values.", "Bader charges, in e, as each element's mean: Ba +0.13 and Sr −0.34.", "Where an element's atoms differ, their charges by site are: Ba1 +0.15, Ba2 +0.12, Ba3 +0.18, Ba4 +0.07, Sr1 −0.15 and Sr2 −0.44.", "The atoms' regions have mean volumes, in Å³, of: Ba 62.5 and Sr 69.8.", "The remaining notes are on the crystal's structure and ground state.", "The crystal's relaxation moved far from the starting structure.", "No moments are counted, by the atomic spheres and the net moment, but the run that gives the ground state's energy is spin-polarised, which the real crystal may not be. Its spin density's absolute value adds up to 0.60 μB per atom. Other results here may be for a state without spin. A rougher run with a net moment of 1 μB held in the primitive cell lay 13.3 meV per atom lower, so a state with moments probably lies lower.", "In its magnetic order, a distortion shifts atoms by up to 0.02 Å, which is averaged out in the structure that is given."]}, "run_times": {"this_property": ["Our DFT code, r²SCAN single point with Bader charges (11 atoms, 144 k-points, spin-polarised): 9.7 min on 16 vCPUs (AMD EPYC)."]}}